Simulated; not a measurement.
{"formula": "K2LaSbTe4", "space_group": "P2/m", "property": "spin–orbit splittings at the band edges", "method": {"name": "r²SCAN with spin–orbit coupling", "program": "dft", "known_error": "In our tests on 11 semiconductors with no atom heavier than tellurium, r²SCAN's split-off energies were typically 5% under the measured ones (in Carrier and Wei, arXiv:cond-mat/0403409), while its gaps are usually too narrow, and its spin splittings have had only one test against measurement (Sakano et al., arXiv:1205.3005)."}, "notes": ["The bands, and so the gap, were made self-consistent with spin–orbit coupling, with no atom moved.", "The crystal has an inversion, which with time reversal keeps every level twofold, so no band's spins are split.", "Coordinates of k are in the reciprocal axes of the conventional cell.", "The remaining notes are on the crystal's structure and ground state.", "The gap in r²SCAN+rVV10 is typically 20 to 30% too narrow, by our tests.", "With spin–orbit coupling a gap in r²SCAN+rVV10 is usually too narrow, so it needn't be nearer the real one than the gap without."], "structure": {"cell": {"a": 7.971, "b": 4.571, "c": 8.514, "beta": 108.01}, "sites": [["K", "1a", 0, 0, 0], ["K", "1e", 0.5, 0.5, 0], ["La", "1f", 0, 0.5, 0.5], ["Sb", "1g", 0.5, 0, 0.5], ["Te", "2m", 0.2501, 0, 0.7173], ["Te", "2n", 0.2731, 0.5, 0.2882]], "relaxed_in": "r²SCAN+rVV10", "starting_structure": "a calculated one from the Alexandria database"}, "values": {"r²SCAN_gap_without_the_coupling_eV": 1.47, "r²SCAN_gap_with_the_coupling_eV": 1.35, "valence_top_at": "zone-boundary point k = (0, 0.5, 0)", "conduction_bottom_at": "zone-boundary point k = (0.5, 0, 0)", "valence_spin_splitting_meV": 0, "valence_spin_splitting_coefficient_α_eV_Å": 0, "conduction_spin_splitting_meV": 0, "conduction_spin_splitting_coefficient_α_eV_Å": 0}, "ground_state": {"method": "r²SCAN+rVV10", "program": "dft", "energy_above_hull_meV_per_atom": 17, "magnetic_order": "none"}, "notes_on_the_results": {"notes": ["Without the coupling, the valence edge at the zone-boundary point k = (0, 0.5, 0) has three levels within 799 meV. With it, the second pair of levels there lies 619 meV lower than the first, and the third 998 meV lower. The closest fit to one threefold level has a split-off energy of 464 meV. That doesn't count as a value, since levels so far apart may be unrelated, and fit by chance.", "Without the coupling, the conduction edge isn't a threefold level that lies clear of the other bands, so it gets no split-off energy."]}, "run_times": {"this_property": ["r²SCAN single point, 2 runs (8 atoms): 13 s (32 k-points) and 29 s (140 k-points) on 4 vCPUs (Intel Xeon).", "r²SCAN single point with band energies, 2 runs (8 atoms, 32 k-points): 25 s (bands at 89 k-points) and 40 s (bands at 61 k-points) on 4 vCPUs (Intel Xeon).", "r²SCAN+SOC single point with band energies (8 atoms, 32 k-points, with a search for the band edges over many further k-points): 18 s on 16 vCPUs (Intel Xeon).", "Together these used 12 vCPU-minutes."]}}